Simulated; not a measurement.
{"formula": "Pt2RhO6", "space_group": "C2/m", "property": "band gap", "method": {"name": "HSE06, without phonons or spin–orbit coupling", "program": "dft", "known_error": "In our one test on a magnet of a 4d or 5d metal HSE06's gap was about 2 eV wider than the measured one, and in 44 magnetic insulators of 3d metals it missed by 0.7 eV on average."}, "notes": ["Whether the gap is direct is judged in the zone of the magnetic cell, which is twice as large as the crystal's primitive cell and folds its bands.", "Spin–orbit coupling, which is left out, may change this gap.", "An atomic sphere holds only a third to three quarters of a 4d or 5d ion's spin.", "The remaining notes are on the crystal's structure and ground state.", "The magnetic orders were compared without spin–orbit coupling, which is strong on Rh, and can change which is lowest.", "r²SCAN+rVV10 can choose the wrong magnetic order, or give one to a crystal that really has none."], "caution": "Some of these results are doubtful; see the notes after them.", "structure": {"cell": {"a": 12.315, "b": 3.095, "c": 5.501, "beta": 92.63}, "sites": [["Pt", "4i", 0.3335, 0, 0.6685], ["Rh", "2a", 0, 0, 0], ["O", "4i", 0.1604, 0, 0.0968], ["O", "4i", 0.1724, 0, 0.5687], ["O", "4i", 0.4914, 0, 0.7695]], "relaxed_in": "r²SCAN+rVV10", "starting_structure": "a calculated one from the Alexandria database"}, "values": {"band_gap_eV": 1.14, "gap_type": "indirect", "least_direct_gap_eV": 1.33, "band_gap_with_spin_orbit_eV": null, "sizes_of_the_largest_moments_within_atomic_spheres_μB": {"Rh": 0.55}}, "ground_state": {"method": "r²SCAN+rVV10", "program": "dft", "energy_above_hull_meV_per_atom": 129, "band_gap_eV": 0.19, "band_gap_with_spin_orbit_eV": 0.16, "magnetic_order": "antiferromagnetic"}, "notes_on_the_results": {"notes": ["HSE06 can hold up moments and open a false gap in a compound of a 4d or 5d metal that is really a metal, as many ruthenates and molybdates are.", "HSE06 with spin–orbit coupling isn't set up here for magnets. The change that the coupling makes in r²SCAN+rVV10 would leave a gap of 1.12 eV, but what it does to this partly filled shell there needn't hold in HSE06."]}, "run_times": {"this_property": ["HSE06 single point with band energies, 2 runs (18 atoms, 36 k-points, spin-polarised): 44 s (bands at 10 k-points) and 44 s (bands at 7 k-points) on 16 vCPUs (AMD EPYC)."]}}